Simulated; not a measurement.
{"formula": "Sr2ZnSnSe5", "space_group": "Cmc2_1", "property": "Mössbauer parameters", "of": {"nucleus": "119Sn"}, "method": {"name": "r²SCAN+rVV10", "program": "dft", "known_error": "In our tests its isomer shifts missed 27 measured ones by 0.12 mm/s on average, and its splittings were typically a quarter off, and too large for tin(II)."}, "notes": ["The parameters are for atoms at rest. Velocities are for the γ ray of 23.87 keV. The splitting has the sign of eQVzz, for the excited level's tabulated quadrupole moment Q of −132 mb (Stone, IAEA, INDC(NDS)-0833, 2021).", "The isomer shift is against CaSnO₃ or SnO₂, from the density at the nucleus by a straight line that is fitted to the measured shifts of 27 sites. How well it ranks similar crystals hasn't been tested.", "Spin–orbit coupling is left out, which can move the gradients at and beside Sn. In our tests it moved some heavy elements' by next to nothing, and Bi's in Bi₂Se₃ by over half."], "caution": "The crystal's structure or ground state is in some doubt; see the notes after the results.", "structure": {"cell": {"a": 4.078, "b": 18.066, "c": 12.714}, "sites": [["Sr", "4a", 0, 0.1036, 0], ["Sr", "4a", 0, 0.125, 0.3714], ["Zn", "4a", 0, 0.4392, 0.2437], ["Sn", "4a", 0, 0.2156, 0.6572], ["Se", "4a", 0, 0.0648, 0.6367], ["Se", "4a", 0, 0.2767, 1.0108], ["Se", "4a", 0, 0.3005, 0.3049], ["Se", "4a", 0, 0.3604, 0.6804], ["Se", "4a", 0, 0.4977, 0.9066]], "relaxed_in": "r²SCAN+rVV10", "starting_structure": "a calculated one from the Alexandria database"}, "values": {"sites": {"Sn": {"isomer_shift_mm_per_s": 1.48, "quadrupole_splitting_mm_per_s": 0.56, "Vzz_1e21_V_per_m2": -6.72, "asymmetry": 0.27, "Vzz_axis": "towards a neighbouring Se"}}}, "ground_state": {"method": "r²SCAN+rVV10", "program": "dft", "energy_above_hull_meV_per_atom": 37, "magnetic_order": "none"}, "notes_on_the_results": {"notes": ["By Löwdin's projections, Sn's valence shell holds 1.26 s and 2.03 p electrons, of which the p orbital along the axis of Vzz holds 0.69 electrons, and the two across it 0.67 each on average. These counts move charge from anions to cations, so they compare only between sites with like neighbours, and to about 0.03 electron. In our tests an imbalance of under 0.2 electron followed the gradient poorly. In a few test crystals an s electron was worth about +3.6 mm/s of shift, and a p electron −0.4.", "The remaining notes are on the crystal's structure and ground state.", "In r²SCAN+rVV10, a gap as narrow as this crystal's is often half the real one, or less."]}, "run_times": {"this_property": ["r²SCAN+rVV10 single point with electric field gradients (18 atoms, 80 k-points): 25 s on 16 vCPUs (AMD EPYC).", "r²SCAN+rVV10 single point (18 atoms, 80 k-points): 33 s on 16 vCPUs (AMD EPYC).", "Together these used 15 vCPU-minutes."]}}